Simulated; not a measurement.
{"formula": "Fe2Ni3Rh3", "space_group": "Pmmm", "property": "magnetocrystalline anisotropy and orbital moments", "method": {"name": "r²SCAN with spin–orbit coupling, in the projected form, by second variation, summed by tetrahedra", "program": "dft", "known_error": "On 20 ferromagnetic metals in our tests, given their measured structures and orders, it had the measured easy direction for 16 and the anisotropy constant within a factor of two for 10, but another order can reverse its sign. r²SCAN has no unique form for spins that can tilt. On 60 random magnets with small cells, in the DFT code but with smearing, older PAW data and coarser k-meshes, the spin–orbit part in its multicollinear form, which we trust less, differed from the projected form's by a median of 21%, and had the other sign for 6. In the projected form, second variation came within 10% of self-consistent runs for 56 of the 58 of those that had both."}, "notes": ["The anisotropy field is 2K/M, the magnetic hardness is √(K/μ₀M²), and the bound on the energy product is for a coercivity as large as that field.", "The anisotropy is for 0 K, and includes the dipolar energy. We haven't tested the orbital moments against measurements.", "An element's sites are numbered as they come in the structure.", "The remaining notes are on the crystal's structure and ground state.", "r²SCAN puts the magnetic metals Cr, Fe and Co too low in energy beside many of their compounds, so one that has been made can seem unstable, most of all where that element is among its competing phases.", "r²SCAN can give a metal moments that are too large, or that the real one lacks, and can choose the wrong order."], "caution": "The crystal's structure or ground state is in some doubt; see the notes after the results.", "values": {"anisotropy_constant_MJ_per_m3": 1.05, "anisotropy_energy_meV_per_magnetic_atom": 0.13, "easy_axis": "c", "hard_axis": "b", "direction_is_clear_of_the_k_point_error": true, "anisotropy_field_T": 2.1, "magnetic_hardness_parameter": 0.9, "bound_on_the_energy_product_kJ_per_m3": 324, "spin_magnetisation_T": 1.28, "orbital_moments_μB": {"spins along c": {"Fe": 0.054, "Ni1": 0.046, "Ni2": 0.049, "Rh1": 0.048, "Rh2": 0.047, "Rh3": 0.034}, "spins along a": {"Fe": 0.056, "Ni1": 0.051, "Ni2": 0.043, "Rh1": 0.047, "Rh2": 0.049, "Rh3": 0.042}}}, "structure": {"cell": {"a": 3.703, "b": 3.726, "c": 7.156}, "sites": [["Fe", "2q", 0, 0, 0.2448], ["Ni", "1e", 0, 0.5, 0], ["Ni", "2t", 0.5, 0.5, 0.2439], ["Rh", "1b", 0.5, 0, 0], ["Rh", "1d", 0.5, 0, 0.5], ["Rh", "1g", 0, 0.5, 0.5]], "relaxed_in": "r²SCAN", "starting_structure": "a calculated one from the Alexandria database"}, "ground_state": {"method": "r²SCAN", "program": "dft", "energy_above_hull_meV_per_atom": 20, "magnetic_order": "ferromagnetic"}, "notes_on_the_results": {"notes": ["Spin–orbit coupling is added to the collinear state by second variation. In r²SCAN the spin moments within atomic spheres are Fe 3.27, Ni1 0.91, Ni2 0.85, Rh1 0.80, Rh2 0.75, Rh3 0.70 μB. The magnetic atoms are taken to be those of Fe, Ni1 and Ni2.", "The easiest direction is c. Spins along a cost 0.130 meV per magnetic atom more, and along b, the hardest, 0.145. The barrier between the first two is K = 1.05 MJ/m³, to within about 0.08 from the k-points and how they are summed.", "In meV per magnetic atom, the energy along a less that along c is made of +0.109 from spin–orbit coupling in second variation with smearing, +0.021 from removing the smearing and +0.000 from the dipolar fields between the atoms (without a sample's shape). Half the change in each element's spin–orbit energy is Fe −0.055, Ni −0.068, Rh +0.225. That splits what two elements cause together equally between them, and would add up to the first part if second order were exact.", "Orbital moments are means over a site's atoms, projected on orthogonalised (Löwdin) atomic orbitals, in second variation, and positive where parallel to the atom's spin.", "The dipolar part is summed over the spin density of the run without spin–orbit coupling. It leaves out each atom's field on itself, taking an atom to be all the points that lie nearest to it.", "In its projected form, r²SCAN sees the spin density only along the direction that is being tested, so a tilt of the spins away from that direction has no exchange field.", "The finest k-mesh has 11,664 points. The directions' energies are summed on it by tetrahedra, which have no smearing but converge more slowly with the k-mesh. The density, the spin and orbital moments and the elements' shares have a Gaussian smearing of 0.1 eV. The PAW data and the cutoff, of 561 eV, are the defaults of the DFT code.", "The remaining notes are on the crystal's structure and ground state.", "The ground state leaves out spin–orbit coupling, which is strong on Rh, and can change or remove the moments, and with them the order and any gap."]}, "run_times": {"this_property": ["r²SCAN single point (8 atoms, 432 k-points, spin-polarised): 16 s on 8 vCPUs (Intel Xeon).", "NumPy and SciPy, dipolar sum over the spin density: 2 s on 8 vCPUs (Intel Xeon).", "r²SCAN single point with force-theorem magnetic anisotropy, continued from the converged state, 2 runs (8 atoms, 432 k-points, spin-polarised): 2.3 min (3,456-point k-mesh for the non-self-consistent bands) and 5.4 min (11,664-point k-mesh for the non-self-consistent bands) on 8 vCPUs (Intel Xeon).", "Together these used 64 vCPU-minutes."]}}